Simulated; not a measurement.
{"formula": "Ca2MnTiO6", "space_group": "P2_1/c", "property": "Bader charges", "method": {"name": "r²SCAN+U (U = 1.7 eV on Mn and 1.4 eV on Ti), with Bader's analysis of the density", "program": "our DFT code", "known_error": "In our tests on over 100 crystals, our DFT code's and VASP's mean charges of an element differed by 0.01 e in the median, and by about 0.3 e at most, in perchlorates, where our DFT code's match a calculation with all the electrons."}, "notes": ["A Bader charge is not an oxidation state: in a salt it's usually smaller, and in an alloy it also counts how the atoms share the space.", "Our own script averages the atoms' charges, and gives any maximum of the density on a bond between two like atoms of a non-metal or metalloid to those atoms.", "The remaining notes are on the crystal's structure and ground state.", "In our tests on oxides, the gap in r²SCAN with a U missed measured ones by 0.5 eV on average, and was about as often too wide as too narrow.", "r²SCAN+U can choose the wrong magnetic order, or give one to a crystal that really has none."], "caution": "The crystal's structure or ground state is in some doubt; see the notes after the results.", "structure": {"cell": {"a": 5.31, "b": 5.363, "c": 9.209, "beta": 125.12}, "sites": [["Ca", "4e", 0.2421, 0.0378, 0.7495], ["Mn", "2a", 0, 0, 0], ["Ti", "2d", 0.5, 0, 0.5], ["O", "4e", 0.1715, 0.2159, 0.4635], ["O", "4e", 0.2472, 0.7094, 0.4631], ["O", "4e", 0.3167, 0.0146, 0.2464]], "relaxed_in": "r²SCAN+U (U = 1.7 eV on Mn and 1.4 eV on Ti)", "starting_structure": "a calculated one from the Materials Project"}, "values": {"mean_charges_e": {"Ca": 1.6, "Mn": 2.03, "Ti": 2.36, "O": -1.27}, "mean_basin_volumes_Å3": {"Ca": 11.1, "Mn": 6.5, "Ti": 6.7, "O": 12.0}}, "ground_state": {"method": "r²SCAN+U", "program": "our DFT code", "energy_above_hull_meV_per_atom": 0, "magnetic_order": "antiferromagnetic"}, "notes_on_the_results": {"notes": ["The remaining notes are on the crystal's structure and ground state.", "In rougher runs, whose k-points may differ, another magnetic order has nearly the lowest one's energy, and a gap in r²SCAN+U that is about 0.4 eV wider."]}, "run_times": {"this_property": ["Our DFT code, r²SCAN+U single point with Bader charges (20 atoms, 200 k-points, spin-polarised): 73 s on 16 vCPUs (AMD EPYC)."]}}